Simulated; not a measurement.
{"formula": "Zr5TiZn3", "space_group": "P6_3/mcm", "property": "plasma frequency and Fermi velocity", "method": {"name": "r²SCAN", "program": "The DFT code and BoltzTraP2 26.3.1", "known_error": "In our tests on 28 metals, its plasma frequencies missed the measured ones by 13% in the median and were mostly too high, most of all in the magnets Fe and FeSn, at 1.7 and 2.6 times the measured."}, "notes": ["BoltzTraP2 interpolated the bands from 1432 irreducible k-points. The sums over the Fermi surface are at 300 K, without spin–orbit coupling. The plasma frequency is Drude's, unscreened. All electrons are taken to have one mean free path λ, which isn't calculated. Correlations that make electrons heavier are left out.", "These are the figures of the magnetic order that is given, and can change much with that order.", "The remaining notes are on the crystal's structure and ground state.", "r²SCAN can give a metal moments that are too large, or that the real one lacks, and can choose the wrong order."], "values": {"plasma_frequency_eV": 1.15, "rms_fermi_velocity_1e5_m_per_s": 1.33, "resistivity_times_mean_free_path_1e-16_ohm_m2": 55.8, "lowest_plasma_frequency_eV": 0.97, "highest_plasma_frequency_eV": 1.45, "resistivity_times_mean_free_path_along_best_axis_1e-16_ohm_m2": 38.8, "resistivity_times_mean_free_path_along_worst_axis_1e-16_ohm_m2": 71.5}, "structure": {"cell": {"a": 8.292, "c": 5.916}, "sites": [["Zr", "4d", "1/3", "2/3", 0], ["Zr", "6g", 0.3198, 0, 0.25], ["Ti", "2b", 0, 0, 0], ["Zn", "6g", 0.6605, 0, 0.25]], "relaxed_in": "r²SCAN", "starting_structure": "a calculated one from the Alexandria database"}, "ground_state": {"method": "r²SCAN", "program": "dft", "energy_above_hull_meV_per_atom": 41, "magnetic_order": "antiferromagnetic"}, "notes_on_the_results": {"notes": ["The plasma frequency is 0.97 eV in the ab plane and 1.45 along c, with a root mean square of 1.15. On their own k-mesh, these sums have 0.56 states per eV and atom at the Fermi level.", "The resistivity times λ is 71.5 × 10⁻¹⁶ Ω m² in the ab plane and 38.8 along c, with a harmonic mean of 55.8."]}, "run_times": {"this_property": ["r²SCAN single point with band energies, 11 runs (18 atoms, 324 k-points, spin-polarised): from 79 s (bands at 85 k-points) to 5.2 min (bands at 478 k-points) on 16 vCPUs, summing to 34 min.", "BoltzTraP2, band interpolation and Boltzmann transport, 5 runs (18 atoms, 26 bands): from 4 s (44 irreducible k-points) to 18 s (1,432 irreducible k-points) on 4 vCPUs (Intel Xeon), summing to 37 s.", "Together these used 9.1 vCPU-hours."]}}